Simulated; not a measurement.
{"subject": "A step of wet etching: the Zn–O bond of Zn(OH)(H₂O)₂–OZn(OH)(H₂O)₂, attacked in water by water, with 3 further water molecules", "context": "The cluster is a free molecule that stands for one site of an oxide of In, Ga, Zn or Sn, such as IGZO or ITO, with no lattice to hold it. A metal starts with at most four neighbours here, fewer than it has in many solids, and so may react far more easily than its film. Its levels include its uptake of water, which is taken to be fast, so they aren't like for like with a nonmetal's. It can take up only the case's own few waters, which it shares with any second metal, so it may still have too few. The etchant is met in rinses and every aqueous bath. Clusters and etchants are crossed systematically, so this needn't be a workable etch, and one step's rate isn't a film's etch rate.", "cluster_smiles": "[OH][Zn](<-[OH2])(<-[OH2])[O:2][Zn:1]([OH])(<-[OH2])<-[OH2]", "etchant_smiles": "[OH2:3]", "numbered_atoms": "1 is the centre, 2 leaves it, and 3 or an atom like it attacks. Protons on N, O, S and halogens are free to move, so the names are of the starting forms.", "total_charge": 0, "method": {"search": "A learned potential (OrbMol-v2), with a correction for the solvent that we fitted to DFT, searched at random for the complexes, intermediates and saddles, with protons passing directly or by way of the other molecules. It kept only paths on which the named etchant breaks the named bond, though a water may bind the centre too, and which leave the cluster's other bonds whole. So an attack by another of the molecules, on another bond or on a capping group may be faster. It also left out structures with a further bridge to a metal, which can be much lower. Most of that search ran on a quicker network that we taught to copy the potential, which then refined the lowest. A second search tried more of the waters on each metal, and other ways of sharing them and their protons, at the minima and saddles of the likelier paths, and a third did so again at those that then seemed to decide the barrier. DFT converged those that seemed clearly lower, and ωB97M-V chose among them. B3LYP-D4 binds each of a metal's ligands about 10 kJ/mol more weakly than ωB97M-V. That, and its liking for H₃O⁺, were then allowed for in choosing those forms, the paths and the side wells. All structures are closed shells, so no path by way of radicals, or of the solid's own electrons and holes, was searched.", "structures_and_vibrations": "B3LYP-D4 in PySCF, in a C-PCM continuum of water with SMD's radii (but at least 2 Å for metals), then converged the lowest candidates, followed each saddle downhill to both its ends by relaxations in short steps, and gave the vibrations, by differences of its forces. Its basis is def2-SVP on H to F, and def2-TZVP on heavier atoms without the main groups' f functions, with diffuse functions on N, chalcogens and halogens. Every structure, vibration and energy here is from DFT or beyond. ", "energies": "Final energies are single points by PySCF, in the def2-TZVPD basis with density fitting, in SMD's continuum of water at 25 °C, with SMD18's radii for Br and I and at least 2 Å for each metal. Elements past Kr have def2's scalar-relativistic core potentials, and there is no other relativity, no spin–orbit coupling and no counterpoise correction. The second continuum is C-PCM, with 1.2 times the van der Waals radii (1.32 Å for H, and at least 2.4 Å for metals) and no surface tensions. The values in a vacuum are on the same structures. There most ions with two or more negative charges don't bind their last electrons, which only the basis holds in. CCSD(T) is a composite estimate of its basis limit in a vacuum, with ωB97M-V's solvation energy added: Hartree–Fock in quadruple zeta, MP2's correlation extrapolated from triple and quadruple zeta (both by PySCF), and Psi4's DLPNO-CCSD(T) less its local MP2 in triple zeta, with its normal cut-offs, but for a tight one on pairs and looser ones on triples. The bases are jun-cc-pV(n+d)Z for H, B to F and Al to Cl, cc-pwCVnZ for the d block, and aug-cc-pwCVnZ less its highest diffuse shell for the heavier p block, with core potentials from Cu on. The d block's outer cores and the heavier p block's d shells are correlated, and other cores are frozen. On 14 small reactions of ours, the local approximation was 0.014 eV (0.6% of their mean size) from canonical CCSD(T) on average, and at most 0.04 eV (3%), and bound every complex a little too weakly. ωB97M-V was repeated in def2-QZVPPD, as a check of the basis. Psi4 repeated ωB97M-V as a second code, with PCMSolver's IEF-PCM on the same spheres, in the median of five tilings. It began from PySCF's orbitals in a small basis, and took from PySCF SMD's surface tensions and any core potentials' integrals.", "charges_and_bond_orders": "Charges, Wiberg's bond orders (both in intrinsic atomic orbitals) and frontier levels are ωB97M-V's in SMD. Atoms are numbered by their lines in that point's own structure, and angles are in degrees.", "free_energies": "A free energy adds to each method's energy the zero-point and thermal terms of a rigid rotor and harmonic oscillator, with Grimme's free-rotor entropy for soft modes, at 1 mol/L. Each state is the lowest arrangement that was found for it, with no symmetry number or entropy of conformers, so values are for one bond. Changes of conformer and of hydrogen bonds, the moves of protons away from an intermediate's centre or within the reactants' and products' complexes, and a metal's uptake of water are all taken to be fast.", "barriers_and_rates": "The barrier is the largest rise in free energy along the path, from the separate reactants, their complex, or any intermediate that is reached before that rise's top. B3LYP-D4, with estimated thermal terms, judges which minima off the path are so reached. But where such a minimum seemed deep enough to raise the barrier, and its way in lay within about 30 kJ/mol of that top, ωB97M-V at 25 °C settles it for all methods. Every method's barrier is along the path that is lowest by ωB97M-V, which needn't be its own lowest. Rates are Eyring's, with no tunnelling or recrossing. The continuum is that of pure water at 25 °C at every temperature, which is a rough stand-in for a hot or concentrated bath, and its own entropy is counted in the energy. Bringing molecules together costs a gas's entropy here, so a barrier from the separate reactants probably grows too fast with temperature, by roughly 15 kJ/mol in 100 K, and these rates give no reliable activation energy."}, "known_errors": "These calculations missed their check against measurements, in every method. On 31 measured rates of molecules in water, ωB97M-V's barriers are 13 kJ/mol (17%) off on average, which is over a hundredfold in rate. It orders 49 of 53 clearly different pairs of molecules' rates rightly, but its differences are about as far off as the measured ones are large. Against 19 etch rates of Si, Ge and their compounds, each taken as one site's barrier, it's 27 kJ/mol (30%) off, and orders only 16 of 21 clear pairs rightly, so it doesn't predict selectivities. Its 22 activation energies are 30 kJ/mol (51%) too low on average. No molecule tested an oxidation, fluoride's attack on Si, or any bond of Si or Ge but Si–O, and nothing tested HfO₂, ZrO₂, a low-k film or any III–V compound but AlN. For metals, ωB97M-V's barriers are 15 kJ/mol (29%) too low on average for eight exchanges on dissolved Al and Ga. Against nine etch rates of metals' oxides they are 44 (54%) too low, and order only 8 of 14 clear pairs rightly. In our own tests, three new searches in place of the one, with an earlier and less thorough way of following them up, moved 102 barriers by 4 kJ/mol (6%) on average, 13 of them by over 10, and by at most 26. Converging and vibrating the structures again in a triple-zeta basis on every atom moved 21 smaller cases' barriers by 1.2 kJ/mol (1.4%) on average, and by at most 4. The forces leave out the grid's response. Adding it, on a finer grid, moved 34 structures' free energies by 0.3 kJ/mol on average (0.4% of a typical barrier), and by at most 3.", "separate_reactants": {"about": "The zero of every level is the cluster alone at 1 mol/L, and the etchant together with its waters at 13.8 mol/L, which is pure water's 55.3 shared among such clusters, each in the continuum. The cluster's form has OH(Zn) and OH(Zn)(Zn) in place of the named form's O(Zn)(Zn) and OH₂(Zn), since none was found that is clearly lower by ωB97M-V. Its metal has taken up no more water there, so the other levels include any that it then binds.", "cluster": {"centre": "Zn6", "centre's_charge": 1.54, "centre's_neighbours": [{"atoms": "Zn6–O5", "group": "OH(Zn), which leaves", "length_ang": 2.0, "bond_order": 0.16, "charge": -1.17, "hydrogen_bonds_accepted": 0}, {"atoms": "Zn6–O7", "group": "OH", "length_ang": 1.952, "bond_order": 0.21, "charge": -1.08, "hydrogen_bonds_accepted": 1, "angle_from_the_leaving_atom": 105}, {"atoms": "Zn6–O8", "group": "OH₂", "length_ang": 2.078, "bond_order": 0.12, "charge": -0.81, "hydrogen_bonds_accepted": 0, "angle_from_the_leaving_atom": 111}, {"atoms": "Zn6–O9", "group": "OH", "length_ang": 1.949, "bond_order": 0.21, "charge": -1.08, "hydrogen_bonds_accepted": 1, "angle_from_the_leaving_atom": 101}], "highest_filled_eV": -10.229, "lowest_empty_eV": 0.43, "imaginary_modes_counted_as_real_per_cm": ["68i"]}, "etchant_with_its_waters": {"molecules": "4 H₂O", "highest_filled_eV": -11.552}}, "mechanism": "hydrolysis, in which the metal's uptake of water isn't counted as a step of its own", "lowest_path_found": [{"point": "the reactants' complex", "molecules": "Zn₂H₁₀O₇ + 4 H₂O", "free_energy_at_25_C_kJ_per_mol": {"ωB97M-V": -8.4, "PBE0-D3(BJ)": -19.4, "r²SCAN-D4": -20.5, "LC-ωPBE-D3(BJ)": -10.5, "ωB97M-V in C-PCM": -16.9}, "energy_without_thermal_terms_by_ωB97M-V_kJ_per_mol": -70.6, "centre": "Zn6", "centre's_charge": 1.54, "centre's_neighbours": [{"atoms": "Zn6–O5", "group": "OH(Zn), which leaves", "length_ang": 2.015, "bond_order": 0.15, "charge": -1.11, "hydrogen_bonds_accepted": 1}, {"atoms": "Zn6–O7", "group": "OH", "length_ang": 1.969, "bond_order": 0.19, "charge": -1.01, "hydrogen_bonds_accepted": 2, "angle_from_the_leaving_atom": 100}, {"atoms": "Zn6–O8", "group": "OH", "length_ang": 1.922, "bond_order": 0.24, "charge": -1.1, "hydrogen_bonds_accepted": 1, "angle_from_the_leaving_atom": 120}, {"atoms": "Zn6–O9", "group": "OH₂", "length_ang": 2.09, "bond_order": 0.13, "charge": -0.86, "hydrogen_bonds_accepted": 0, "angle_from_the_leaving_atom": 97}]}, {"point": "saddle 1", "what": "Between the two ends of its descents, Zn6–O5 breaks.", "unstable_mode_per_cm": "120i", "that_mode_mostly_changes": ["O5–Zn6"], "free_energy_at_25_C_kJ_per_mol": {"ωB97M-V": 25.1, "PBE0-D3(BJ)": 20.6, "r²SCAN-D4": 15.4, "LC-ωPBE-D3(BJ)": 28.5, "ωB97M-V in C-PCM": 18.3}, "energy_without_thermal_terms_by_ωB97M-V_kJ_per_mol": -37.2, "centre": "Zn6", "centre's_charge": 1.54, "centre's_neighbours": [{"atoms": "Zn6–O5", "group": "OH(Zn), which leaves", "length_ang": 2.733, "bond_order": 0.04, "charge": -1.07, "hydrogen_bonds_accepted": 2}, {"atoms": "Zn6–O7", "group": "OH", "length_ang": 1.951, "bond_order": 0.21, "charge": -1.0, "hydrogen_bonds_accepted": 2, "angle_from_the_leaving_atom": 85}, {"atoms": "Zn6–O8", "group": "OH", "length_ang": 1.925, "bond_order": 0.23, "charge": -1.07, "hydrogen_bonds_accepted": 1, "angle_from_the_leaving_atom": 93}, {"atoms": "Zn6–O9", "group": "OH₂", "length_ang": 2.067, "bond_order": 0.13, "charge": -0.83, "hydrogen_bonds_accepted": 0, "angle_from_the_leaving_atom": 68}, {"atoms": "Zn6–O12", "group": "OH₂", "length_ang": 2.164, "bond_order": 0.1, "charge": -0.82, "hydrogen_bonds_accepted": 0, "angle_from_the_leaving_atom": 151}]}, {"point": "the products' complex", "molecules": "2 ZnH₆O₄ + 3 H₂O", "free_energy_at_25_C_kJ_per_mol": {"ωB97M-V": 3.2, "PBE0-D3(BJ)": -8.9, "r²SCAN-D4": -8.9, "LC-ωPBE-D3(BJ)": -0.1, "ωB97M-V in C-PCM": 0.2}, "energy_without_thermal_terms_by_ωB97M-V_kJ_per_mol": -53.0, "centre": "Zn6", "centre's_charge": 1.55, "centre's_neighbours": [{"atoms": "Zn6–O5", "group": "OH(Zn), which leaves", "length_ang": 3.733, "bond_order": 0, "charge": -1.0, "hydrogen_bonds_accepted": 2}, {"atoms": "Zn6–O7", "group": "OH", "length_ang": 1.946, "bond_order": 0.2, "charge": -1.01, "hydrogen_bonds_accepted": 2}, {"atoms": "Zn6–O8", "group": "OH", "length_ang": 1.927, "bond_order": 0.23, "charge": -1.07, "hydrogen_bonds_accepted": 1}, {"atoms": "Zn6–O9", "group": "OH₂", "length_ang": 2.05, "bond_order": 0.13, "charge": -0.87, "hydrogen_bonds_accepted": 0}, {"atoms": "Zn6–O12", "group": "OH₂", "length_ang": 2.057, "bond_order": 0.13, "charge": -0.84, "hydrogen_bonds_accepted": 0}]}], "barrier": {"at_25_C_kJ_per_mol": {"ωB97M-V": 33.5, "PBE0-D3(BJ)": 39.9, "r²SCAN-D4": 36.0, "LC-ωPBE-D3(BJ)": 39.1, "ωB97M-V in C-PCM": 35.2}, "range_over_the_methods_kJ_per_mol": 6.4, "that_range_as_percent_of_ωB97M-V's_barrier": 19, "by_ωB97M-V_it_runs": "from the reactants' complex to saddle 1", "its_parts_by_ωB97M-V_kJ_per_mol": {"energy_in_a_vacuum": 35.3, "the_continuum": -1.9, "zero_point_energy": -0.9, "thermal_enthalpy": -0.2, "minus_T_times_entropy": 1.2}, "the_same_rise_by_the_structures'_B3LYP-D4_kJ_per_mol": 39.1, "the_same_rise_in_repeats_kJ_per_mol": {"ωB97M-V/def2-QZVPPD": 33.4, "ωB97M-V by Psi4": 31.7}}, "rates": [{"celsius": 25, "barrier_by_ωB97M-V_kJ_per_mol": 33.5, "log10_of_the_rate_per_second_in_pure_water": {"ωB97M-V": 6.9, "PBE0-D3(BJ)": 5.8, "r²SCAN-D4": 6.5, "LC-ωPBE-D3(BJ)": 5.9, "ωB97M-V in C-PCM": 6.6}}, {"celsius": 80, "barrier_by_ωB97M-V_kJ_per_mol": 35.3, "log10_of_the_rate_per_second_in_pure_water": {"ωB97M-V": 7.6, "PBE0-D3(BJ)": 7.0, "r²SCAN-D4": 7.5, "LC-ωPBE-D3(BJ)": 7.1, "ωB97M-V in C-PCM": 7.7}}, {"celsius": 160, "barrier_by_ωB97M-V_kJ_per_mol": 50.3, "log10_of_the_rate_per_second_in_pure_water": {"ωB97M-V": 6.9, "PBE0-D3(BJ)": 7.4, "r²SCAN-D4": 8.1, "LC-ωPBE-D3(BJ)": 6.5, "ωB97M-V in C-PCM": 7.7}}], "net_reaction": {"about": "That bond's reaction with the neutral reagent, between separate molecules in the continuum with no explicit water, each at 1 mol/L but for water, which is pure. The form of [OH][Zn](<-[OH2])(<-[OH2])[O][Zn]([OH])(<-[OH2])<-[OH2] that is used has OH(Zn) and OH(Zn)(Zn) in place of the named form's O(Zn)(Zn) and OH₂(Zn), since none was found that is clearly lower by ωB97M-V. Against eight measured equilibria, ωB97M-V's net reactions are 28 kJ/mol (109%) too favourable for the four in which HF replaces a borate's OH, and 6 (47%) off on average for the rest.", "smiles": "O + [OH][Zn](<-[OH2])(<-[OH2])[O][Zn]([OH])(<-[OH2])<-[OH2] >> [OH][Zn]([OH])(<-[OH2])<-[OH2] + [OH][Zn]([OH])(<-[OH2])<-[OH2]", "free_energy_at_25_C_kJ_per_mol": {"ωB97M-V": 50.4, "PBE0-D3(BJ)": 60.0, "r²SCAN-D4": 62.1, "LC-ωPBE-D3(BJ)": 56.1, "CCSD(T)": 42.8, "ωB97M-V in C-PCM": 75.9}, "energy_without_thermal_terms_by_ωB97M-V_kJ_per_mol": 92.9}, "starts_in_the_search": 11045, "series": ["Zn(OH)(H₂O)₂ bound to a metal through O, in which what changes is the group that leaves", "Zn(OH)(H₂O)₂–OZn(OH)(H₂O)₂ with each etchant"], "structures_ang": {"the separate cluster": ["O -0.605 -3.624 -0.699", "Zn -0.295 -1.828 -0.171", "O -1.988 -0.972 0.653", "O 0.930 -1.546 1.468", "O 0.403 -0.329 -1.268", "Zn 0.330 1.320 -0.140", "O -1.556 1.515 0.321", "O 0.944 2.981 -1.228", "O 1.636 0.887 1.240", "H 0.027 -3.891 -1.382", "H -2.810 -1.234 0.212", "H -1.909 0.059 0.555", "H 1.707 -2.126 1.479", "H 1.834 2.918 -1.614", "H -1.686 2.044 1.121", "H -0.098 -0.233 -2.091", "H 0.359 3.230 -1.963", "H 1.492 1.397 2.049", "H 1.285 -0.569 1.457"], "the reactants' complex": ["O 3.189 -0.555 -1.424", "Zn 1.304 -0.325 -1.746", "O 0.696 1.604 -1.435", "O 0.422 -0.662 -3.530", "O 0.386 -1.220 -0.224", "Zn 0.958 -0.310 1.480", "O 0.410 1.537 1.076", "O 0.428 -1.038 3.178", "O 3.017 -0.447 1.146", "O -2.259 1.331 1.436", "O -2.050 0.120 -3.179", "O -2.222 -0.559 -0.596", "O -2.144 -0.557 3.483", "H 3.726 0.125 -1.854", "H 0.558 1.687 -0.408", "H -0.164 1.791 -1.845", "H -0.548 -0.382 -3.468", "H 0.431 -1.584 -3.831", "H 0.888 2.206 1.587", "H 0.646 -1.978 3.243", "H 0.548 -2.175 -0.200", "H 3.524 0.293 1.514", "H 3.191 -0.446 0.134", "H -2.299 0.710 2.202", "H -1.284 1.502 1.329", "H -2.173 -0.052 -2.201", "H -2.129 1.080 -3.288", "H -1.290 -0.866 -0.452", "H -2.338 0.149 0.084", "H -1.161 -0.772 3.408", "H -2.261 -0.207 4.378"], "saddle 1": ["O 3.616 1.460 2.431", "Zn 2.359 0.794 1.152", "O 1.373 2.293 0.132", "O 3.458 -0.166 -0.313", "O 0.861 -0.427 1.425", "Zn 0.075 -0.936 -1.143", "O -0.306 0.975 -1.230", "O 1.819 -1.555 -1.673", "O -0.969 -2.065 0.239", "O -3.365 -1.189 -0.662", "O -2.565 1.223 0.186", "O -1.406 -1.602 -2.573", "O -1.207 0.778 2.573", "H 3.159 1.931 3.141", "H 0.689 1.821 -0.486", "H 1.951 2.820 -0.440", "H 1.940 -2.497 -1.486", "H 3.937 0.425 -0.914", "H -0.399 1.264 -2.149", "H 2.832 -0.749 -0.899", "H -1.752 1.197 -0.393", "H -0.662 -1.596 1.042", "H -1.934 -1.879 0.132", "H -4.292 -1.409 -0.492", "H -3.214 -0.261 -0.322", "H -1.447 -1.047 -3.368", "H -2.187 1.104 1.090", "H 1.186 -1.170 1.953", "H -2.270 -1.478 -2.115", "H -0.891 1.596 2.983", "H -0.389 0.345 2.180"], "the products' complex": ["O 3.787 1.443 2.249", "Zn 2.330 0.677 1.266", "O 1.284 2.113 0.225", "O 3.236 -0.470 -0.179", "O 0.869 -0.371 2.025", "Zn -0.024 -0.808 -1.573", "O -0.399 1.093 -1.394", "O 1.769 -1.288 -2.092", "O -0.403 -1.665 0.250", "O -3.548 -1.236 -0.869", "O -2.609 1.078 0.127", "O -1.603 -1.626 -2.607", "O -1.374 0.945 2.614", "H 3.459 1.994 2.974", "H 0.616 1.736 -0.466", "H 1.859 2.728 -0.255", "H 1.872 -2.246 -2.183", "H 4.019 -0.055 -0.569", "H -0.436 1.552 -2.245", "H 2.657 -0.812 -0.970", "H -1.816 1.151 -0.472", "H 0.111 -1.178 1.002", "H -1.343 -1.612 0.484", "H -4.441 -1.080 -1.212", "H -3.265 -0.373 -0.450", "H -2.413 -1.539 -2.015", "H -2.219 1.027 1.032", "H 1.166 -0.929 2.757", "H -1.505 -2.573 -2.797", "H -1.136 1.836 2.910", "H -0.501 0.487 2.434"]}, "run_times": ["search by a learned potential (OrbMol-v2) plus a model of solvation (31 atoms): 1,047 s on 32 vCPUs (AMD EPYC).", "convergence of saddles, with the descents to their ends, by B3LYP-D4 in C-PCM water, in PySCF (31 atoms): 700 s on 16 vCPUs (AMD EPYC).", "relaxation of the lowest candidates by B3LYP-D4 in C-PCM water, in PySCF, 3 runs (31 atoms): 114 to 859 s each on 16 vCPUs (AMD EPYC).", "search by a learned potential (OrbMol-v2) plus a model of solvation, 8 runs (11 to 31 atoms): 84 to 890 s each on 16 vCPUs (AMD EPYC, Intel Xeon).", "vibrations by B3LYP-D4 in C-PCM water, in PySCF, 3 runs (31 atoms): 869 to 1,363 s each on 32 vCPUs (AMD EPYC, Intel Xeon).", "def2-TZVPD single points in PySCF, in four functionals in SMD water, and in ωB97M-V also in C-PCM and a vacuum, 3 runs (31 atoms): 883 to 927 s each on 8 vCPUs (AMD EPYC).", "relaxation of the lowest candidates by B3LYP-D4 in C-PCM water, in PySCF (19 atoms): 254 s on 8 vCPUs (AMD EPYC).", "vibrations by B3LYP-D4 in C-PCM water, in PySCF (19 atoms): 961 s on 16 vCPUs (AMD EPYC).", "relaxation of the lowest candidates by B3LYP-D4 in C-PCM water, in PySCF, 3 runs (3 to 12 atoms): 17 to 191 s each on 4 vCPUs (AMD EPYC).", "vibrations by B3LYP-D4 in C-PCM water, in PySCF, 3 runs (3 to 12 atoms): 7 to 235 s each on 4 vCPUs (AMD EPYC, Intel Xeon).", "search by a learned potential (OrbMol-v2) plus a model of solvation (3 atoms): 10 s on 4 vCPUs (AMD EPYC).", "ωB97M-V/def2-QZVPPD single point in SMD water, in PySCF, 3 runs (31 atoms): 310 to 322 s each on 32 vCPUs (AMD EPYC, Intel Xeon).", "def2-TZVPD single points in PySCF, in four functionals in SMD water, and in ωB97M-V also in C-PCM and a vacuum, 4 runs (3 to 19 atoms): 18 to 429 s each on 4 vCPUs (AMD EPYC).", "ωB97M-V/def2-QZVPPD single point in SMD water, in PySCF (19 atoms): 257 s on 8 vCPUs (Intel Xeon).", "ωB97M-V/def2-QZVPPD single point in SMD water, in PySCF (12 atoms): 51 s on 4 vCPUs (Intel Xeon)."]}